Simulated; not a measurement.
{"material": "YIr₂ on Si(110)", "family": "metallic compounds on silicon and germanium", "design": {"semiconductor": "Si", "face": "(110)", "contact": "YIr2"}, "name": "YIr₂ on Si(110)", "semiconductor": "Si", "semiconductor_face": "(110)", "contact": "YIr2", "contact_structure": "relaxed from COD 2310885", "contact_space_group": "Fd-3m", "spin": "none, so any magnetic order is left out", "terminating_element": null, "segregated_element": null, "method": "Periodic cells of alternating semiconductor and contact, each with two interfaces and its own orientation of the contact, which takes the strain. The learned potential PET-MAD chose each cell's endings and arrangement. Our DFT code then relaxed all but the semiconductor's middle in r²SCAN (PAW, 480 eV). A barrier joins r²SCAN's Fermi level to the bulk's HSE06 band edges through the electrostatic potential in that middle, with spin–orbit coupling in the valence edge. It and the interface energy are means of the cell's two interfaces. The interface energy is against the bulk semiconductor and the strained contact, whose strain energy is the learned potential's, at the chemical potentials given, which are in the middle of any range that is left free, and against the pure element for any added atoms. That with no reservoir has each cell at the potentials that favour it least, of those that the two crystals allow. A relaxation has settled once its forces are under 0.12 eV/Å and the next step promises under 0.03 eV, or once they are under 0.35 eV/Å and two steps have gained under 0.03 eV.", "check_against_measurements": {"summary": "This method failed its comparison with measurements on such contacts. Against published barriers of 12 compound contacts on Si and Ge, half of them sputtered nitrides and most with one reading, it was 0.30 eV off (root mean square). The difference between two contacts was 0.36 eV off, which is worse than the 0.26 eV of predicting none, and had the right sign in only 7 of 18 pairs that differ by 0.2 eV or more. Three of the nitrides, including the worst miss, had an amorphous layer at the interface, which the calculation lacks, but it fails without them too. SiGe and interface energies are unchecked. So these values are this method's, and aren't known to be a real contact's.", "properties": {}}, "notes": ["every interface is clean and at 0 K; the search lets the outer 3 to 4 Å of each crystal mix, which for a reactive metal can take up most or all of the contact, as that may be only 11 Å thick", "the search is short and can miss the lowest arrangement, and the barriers have no image lowering or band bending", "the k-mesh is shifted to leave out the zone's centre, so states at a band's very edge aren't sampled; a negative barrier means that the Fermi level lies in the band, and its size is rough", "VASP supplied the band edges' small steps from the k-mesh to the true extrema, and the spin–orbit shift"], "caution": "Some of these results are doubtful; see the notes after them.", "electron_barrier_eV": 0.55, "hole_barrier_eV": 0.57, "hse06_band_gap_eV": 1.12, "interface_energy_J_per_m2": -0.15, "interface_energy_with_no_reservoir_J_per_m2": 0.14, "values_are": "means over the cells", "cells_without_a_result": 0, "barrier_standard_error_eV": 0.1, "barrier_standard_error_is": "from the 0.14 eV by which such a contact's cells usually scatter", "chemical_potentials_against_the_elements_eV": {"Si": 0.0, "Y": -1.33, "Ir": -0.66}, "cells": [{"contact_face": "(110)", "contact_strains_percent": [2.0, 2.0], "area_angstrom2": 41.8, "formula": "Ir21Si52Y9", "electron_barrier_eV": 0.53, "hole_barrier_eV": 0.59, "interface_energy_J_per_m2": -0.29, "rough_electron_barriers_at_the_semiconductors_upper_and_lower_faces_from_the_field_in_its_middle_eV": [0.46, 0.6], "k_mesh": [6, 4, 1], "largest_force_eV_per_angstrom": 0.081, "relaxation_settled": true, "thickest_mixed_layer_angstrom": 1.9, "contact_atoms": 30, "contact_atoms_over_3.6_angstrom_from_the_semiconductors": 13, "structure_from_the_learned_potential": {"lattice_angstrom": [[0.0, 5.44, 0.0], [-7.693, 0.0, 0.0], [-1.225, 1.781, 36.712]], "species": ["Y", "Ir", "Ir", "Y", "Ir", "Ir", "Si", "Si", "Y", "Ir", "Ir", "Si", "Si", "Si", "Si", "Si", "Si", "Si", "Si", "Si", "Si", "Si", "Si", "Si", "Si", "Si", "Si", "Si", "Si", "Si", "Si", "Si", "Si", "Si", "Si", "Si", "Si", "Si", "Si", "Si", "Si", "Si", "Si", "Si", "Si", "Si", "Si", "Si", "Si", "Si", "Si", "Si", "Si", "Si", "Si", "Si", "Si", "Ir", "Si", "Ir", "Si", "Si", "Ir", "Si", "Ir", "Y", "Ir", "Y", "Ir", "Ir", "Y", "Ir", "Ir", "Y", "Ir", "Ir", "Y", "Ir", "Ir", "Y", "Ir", "Ir"], "cartesian_positions_angstrom": [[-3.788, 5.107, -15.013], [-0.981, 3.919, -14.98], [-0.906, 1.129, -14.962], [-5.828, 2.488, -14.796], [-3.022, 2.262, -13.616], [-6.564, 5.211, -13.596], [-0.603, 2.677, -13.069], [-4.658, 0.934, -12.522], [-1.602, -0.002, -12.284], [-4.352, 4.119, -11.86], [-6.608, 1.845, -11.633], [-6.677, 4.173, -11.43], [-2.437, 2.791, -11.354], [-3.968, 5.243, -9.759], [-7.603, 0.115, -9.689], [-2.045, 1.253, -9.579], [-5.658, 1.451, -9.514], [-7.7, 4.105, -7.759], [-3.83, 4.073, -7.706], [-1.92, 2.693, -7.706], [-5.766, 2.777, -7.62], [-5.775, 1.348, -5.761], [-1.91, 1.362, -5.763], [-3.831, 0.005, -5.785], [-0.009, -0.017, -5.789], [-3.846, 4.08, -3.846], [0.0, 4.08, -3.846], [-1.923, 2.72, -3.846], [-5.77, 2.72, -3.846], [-1.923, 1.36, -1.923], [-5.77, 1.36, -1.923], [0.0, 0.0, -1.923], [-3.846, 0.0, -1.923], [0.0, 4.08, 0.0], [-3.846, 4.08, 0.0], [-5.77, 2.72, 0.0], [-1.923, 2.72, 0.0], [-5.77, 1.36, 1.923], [-1.923, 1.36, 1.923], [-3.846, 0.0, 1.923], [0.0, 0.0, 1.923], [-3.846, 4.08, 3.846], [0.0, 4.08, 3.846], [-1.923, 2.72, 3.846], [-5.77, 2.72, 3.846], [-1.944, 1.297, 5.704], [-5.75, 1.372, 5.766], [0.03, 0.013, 5.775], [-3.882, -0.04, 5.83], [-1.95, 2.811, 7.454], [-5.758, 2.65, 7.738], [-7.667, 4.059, 7.682], [-3.882, 4.096, 7.848], [-1.727, 1.87, 9.49], [-5.883, 1.228, 9.665], [-7.662, 5.014, 9.858], [-3.896, 5.226, 10.05], [-7.561, 2.595, 11.03], [-2.126, 3.404, 11.12], [-1.816, 0.318, 11.176], [-6.238, 4.383, 11.78], [-5.294, 1.984, 11.904], [-3.972, 4.077, 12.295], [-0.265, 1.233, 12.875], [-5.886, 0.304, 13.614], [-3.156, 1.447, 13.854], [-6.06, 3.038, 13.91], [-1.154, 4.143, 13.95], [-4.052, 4.26, 15.127], [-0.261, 1.518, 15.187], [-5.09, 1.563, 16.486], [-2.175, 2.884, 16.468], [-2.168, 0.16, 16.487], [-6.949, 4.296, 16.545], [-4.125, 4.25, 17.759], [-0.25, 1.565, 17.824], [-1.226, 4.268, 19.145], [-6.017, 0.17, 19.13], [-6.023, 2.913, 19.159], [-3.13, 1.56, 19.048], [-0.245, 1.51, 20.438], [-4.068, 4.261, 20.406]]}, "structure_relaxed_in_r2scan": {"lattice_angstrom": [[0.0, 5.44, 0.0], [-7.693, 0.0, 0.0], [-1.191, 1.807, 36.683]], "species": ["Y", "Ir", "Ir", "Y", "Ir", "Ir", "Si", "Si", "Y", "Ir", "Ir", "Si", "Si", "Si", "Si", "Si", "Si", "Si", "Si", "Si", "Si", "Si", "Si", "Si", "Si", "Si", "Si", "Si", "Si", "Si", "Si", "Si", "Si", "Si", "Si", "Si", "Si", "Si", "Si", "Si", "Si", "Si", "Si", "Si", "Si", "Si", "Si", "Si", "Si", "Si", "Si", "Si", "Si", "Si", "Si", "Si", "Si", "Ir", "Si", "Ir", "Si", "Si", "Ir", "Si", "Ir", "Y", "Ir", "Y", "Ir", "Ir", "Y", "Ir", "Ir", "Y", "Ir", "Ir", "Y", "Ir", "Ir", "Y", "Ir", "Ir"], "cartesian_positions_angstrom": [[-3.789, 5.091, -14.972], [-0.988, 3.892, -14.98], [-0.923, 1.091, -14.942], [-5.854, 2.476, -14.777], [-3.054, 2.236, -13.61], [-6.566, 5.198, -13.581], [-0.644, 2.662, -13.053], [-4.68, 0.946, -12.502], [-1.584, -0.009, -12.259], [-4.355, 4.135, -11.85], [-6.615, 1.87, -11.627], [-6.657, 4.175, -11.427], [-2.437, 2.8, -11.36], [-3.976, 5.24, -9.754], [-7.613, 0.091, -9.675], [-2.061, 1.263, -9.582], [-5.655, 1.431, -9.524], [-7.709, 4.102, -7.744], [-3.831, 4.076, -7.705], [-1.928, 2.69, -7.696], [-5.764, 2.771, -7.645], [-5.776, 1.353, -5.768], [-1.912, 1.361, -5.758], [-3.832, 0.006, -5.784], [-0.009, -0.014, -5.784], [-3.846, 4.08, -3.846], [0.0, 4.08, -3.846], [-1.923, 2.72, -3.846], [-5.77, 2.72, -3.846], [-1.923, 1.36, -1.923], [-5.77, 1.36, -1.923], [0.0, 0.0, -1.923], [-3.846, 0.0, -1.923], [0.0, 4.08, 0.0], [-3.846, 4.08, 0.0], [-5.77, 2.72, 0.0], [-1.923, 2.72, 0.0], [-5.77, 1.36, 1.923], [-1.923, 1.36, 1.923], [-3.846, 0.0, 1.923], [0.0, 0.0, 1.923], [-3.846, 4.08, 3.846], [0.0, 4.08, 3.846], [-1.923, 2.72, 3.846], [-5.77, 2.72, 3.846], [-1.938, 1.295, 5.701], [-5.743, 1.382, 5.771], [0.041, 0.012, 5.778], [-3.879, -0.04, 5.835], [-1.941, 2.797, 7.462], [-5.746, 2.648, 7.753], [-7.66, 4.049, 7.679], [-3.864, 4.106, 7.864], [-1.776, 1.803, 9.487], [-5.879, 1.228, 9.688], [-7.676, 5.03, 9.841], [-3.897, 5.23, 10.062], [-7.626, 2.623, 11.028], [-2.183, 3.369, 11.114], [-1.806, 0.334, 11.234], [-6.286, 4.377, 11.805], [-5.366, 2.01, 11.926], [-4.004, 4.086, 12.264], [-0.21, 1.256, 12.903], [-5.86, 0.3, 13.628], [-3.163, 1.472, 13.854], [-6.034, 3.052, 13.988], [-1.146, 4.148, 13.913], [-4.012, 4.306, 15.176], [-0.322, 1.54, 15.198], [-5.117, 1.579, 16.452], [-2.151, 2.914, 16.501], [-2.15, 0.157, 16.521], [-6.944, 4.301, 16.53], [-4.151, 4.246, 17.771], [-0.245, 1.558, 17.85], [-1.244, 4.268, 19.151], [-5.996, 0.184, 19.118], [-5.994, 2.896, 19.169], [-3.143, 1.567, 19.039], [-0.262, 1.518, 20.408], [-4.077, 4.294, 20.399]]}}, {"contact_face": "(100)", "contact_strains_percent": [2.0, -3.8], "area_angstrom2": 83.7, "formula": "Ir49Si103Y23", "electron_barrier_eV": 0.56, "hole_barrier_eV": 0.56, "interface_energy_J_per_m2": -0.01, "rough_electron_barriers_at_the_semiconductors_upper_and_lower_faces_from_the_field_in_its_middle_eV": [0.68, 0.45], "k_mesh": [4, 4, 1], "largest_force_eV_per_angstrom": 0.032, "relaxation_settled": true, "thickest_mixed_layer_angstrom": 2.4, "contact_atoms": 72, "contact_atoms_over_3.6_angstrom_from_the_semiconductors": 40, "structure_from_the_learned_potential": {"lattice_angstrom": [[-7.693, 0.0, 0.0], [-3.846, -10.879, 0.0], [0.85, -0.174, 38.863]], "species": ["Ir", "Ir", "Ir", "Ir", "Ir", "Ir", "Y", "Y", "Y", "Ir", "Ir", "Ir", "Ir", "Ir", "Ir", "Si", "Y", "Y", "Si", "Si", "Si", "Ir", "Si", "Si", "Si", "Si", "Ir", "Si", "Si", "Si", "Si", "Si", "Si", "Si", "Si", "Si", "Si", "Si", "Si", "Si", "Si", "Si", "Si", "Si", "Si", "Si", "Si", "Si", "Si", "Si", "Si", "Si", "Si", "Si", "Si", "Si", "Si", "Si", "Si", "Si", "Si", "Si", "Si", "Si", "Si", "Si", "Si", "Si", "Si", "Si", "Si", "Si", "Si", "Si", "Si", "Si", "Si", "Si", "Si", "Si", "Si", "Si", "Si", "Si", "Si", "Si", "Si", "Si", "Si", "Si", "Si", "Si", "Si", "Si", "Si", "Si", "Si", "Si", "Si", "Si", "Si", "Si", "Si", "Si", "Si", "Si", "Si", "Si", "Si", "Si", "Si", "Si", "Si", "Si", "Ir", "Si", "Si", "Ir", "Ir", "Si", "Ir", "Si", "Ir", "Si", "Si", "Si", "Si", "Y", "Y", "Y", "Ir", "Ir", "Ir", "Ir", "Ir", "Ir", "Y", "Y", "Y", "Ir", "Ir", "Ir", "Ir", "Ir", "Ir", "Y", "Y", "Y", "Ir", "Ir", "Ir", "Ir", "Ir", "Ir", "Y", "Y", "Y", "Ir", "Ir", "Ir", "Ir", "Ir", "Ir", "Y", "Y", "Y", "Ir", "Ir", "Ir", "Ir", "Ir", "Ir", "Y", "Y", "Y"], "cartesian_positions_angstrom": [[-9.266, -10.719, -15.456], [-3.474, -5.295, -15.445], [-7.351, -8.903, -15.571], [-5.422, -7.076, -15.15], [-1.562, -3.392, -15.235], [-7.358, -1.612, -15.3], [-8.225, -6.123, -14.636], [-4.432, -2.526, -14.518], [-4.423, -9.736, -14.556], [-7.396, -10.741, -13.627], [-9.231, -8.827, -13.641], [-5.234, -5.091, -13.319], [-3.306, -6.896, -13.298], [-1.586, -1.536, -13.235], [-7.281, -3.243, -13.079], [-6.713, -8.425, -13.262], [-2.449, -4.312, -12.457], [-6.317, -0.536, -12.485], [-7.28, -5.312, -12.026], [-8.917, -7.174, -11.97], [-3.29, -8.779, -11.838], [-5.369, -9.972, -11.779], [-3.531, -1.362, -11.773], [-5.301, -3.27, -11.703], [-4.596, -6.423, -11.428], [-0.711, -2.26, -11.186], [-6.68, -7.437, -11.075], [-9.854, -9.616, -9.815], [-0.251, -0.178, -9.827], [-3.962, -0.048, -9.76], [-1.57, -4.024, -9.592], [-6.09, -9.302, -9.635], [-3.651, -5.331, -9.544], [-7.345, -5.5, -9.528], [-5.543, -3.979, -9.46], [-9.601, -8.257, -7.81], [-3.862, -1.319, -7.736], [-3.751, -6.81, -7.713], [-7.787, -1.293, -7.71], [-1.941, -2.721, -7.665], [-7.661, -6.875, -7.66], [-5.702, -8.159, -7.641], [-5.81, -2.598, -7.636], [-9.592, -9.518, -5.801], [-5.738, -9.524, -5.738], [-5.787, -4.074, -5.782], [-1.939, -4.087, -5.756], [-7.714, -5.449, -5.77], [-3.851, -5.449, -5.78], [-3.818, 0.008, -5.783], [0.016, 0.015, -5.765], [-7.693, -6.8, -3.846], [-3.846, -6.8, -3.846], [-3.846, -1.36, -3.846], [-7.693, -1.36, -3.846], [-5.77, -2.72, -3.846], [-1.923, -2.72, -3.846], [-5.77, -8.159, -3.846], [-9.616, -8.159, -3.846], [-5.77, -4.08, -1.923], [-1.923, -4.08, -1.923], [-5.77, -9.519, -1.923], [-9.616, -9.519, -1.923], [-3.846, 0.0, -1.923], [0.0, 0.0, -1.923], [-3.846, -5.44, -1.923], [-7.693, -5.44, -1.923], [-3.846, -1.36, 0.0], [-7.693, -1.36, 0.0], [-3.846, -6.8, 0.0], [-7.693, -6.8, 0.0], [-5.77, -8.159, 0.0], [-9.616, -8.159, 0.0], [-1.923, -2.72, 0.0], [-5.77, -2.72, 0.0], [-5.77, -9.519, 1.923], [-9.616, -9.519, 1.923], [-1.923, -4.08, 1.923], [-5.77, -4.08, 1.923], [-3.846, -5.44, 1.923], [-7.693, -5.44, 1.923], [0.0, 0.0, 1.923], [-3.846, 0.0, 1.923], [-3.846, -6.8, 3.846], [-7.693, -6.8, 3.846], [-7.693, -1.36, 3.846], [-3.846, -1.36, 3.846], [-1.923, -2.72, 3.846], [-5.77, -2.72, 3.846], [-9.616, -8.159, 3.846], [-5.77, -8.159, 3.846], [-1.933, -4.118, 5.802], [-5.744, -4.099, 5.772], [-9.615, -9.442, 5.822], [-5.793, -9.563, 5.713], [0.026, 0.105, 5.62], [-3.869, 0.003, 5.798], [-7.685, -5.444, 5.758], [-3.862, -5.502, 5.871], [-7.613, -1.286, 7.412], [-7.728, -6.911, 7.59], [-5.706, -2.612, 7.591], [-5.855, -8.327, 7.67], [-3.763, -1.348, 7.752], [-1.792, -2.669, 7.67], [-9.74, -8.094, 7.844], [-4.092, -6.782, 7.943], [-11.498, -10.83, 9.293], [-7.166, -5.75, 9.5], [-6.125, -3.586, 9.658], [-9.624, -9.525, 9.764], [-5.826, -9.485, 9.758], [-3.926, -0.195, 9.849], [-8.642, -3.138, 9.832], [-4.781, -5.85, 10.091], [-2.627, -6.912, 10.335], [-3.054, -4.309, 10.523], [-1.65, -0.875, 10.723], [-8.724, -5.308, 11.172], [-5.064, -7.948, 11.466], [-4.924, -3.56, 11.758], [-5.28, -1.188, 11.8], [-10.28, -8.694, 11.906], [-4.161, -10.559, 12.118], [-6.407, -5.45, 12.071], [-2.906, -2.183, 12.164], [-8.414, -7.283, 12.398], [-7.653, -2.762, 12.698], [-7.307, -9.966, 12.723], [-3.475, -6.126, 13.098], [-6.291, -7.305, 13.516], [-6.346, -0.103, 13.643], [-2.515, -3.566, 13.994], [-4.47, -9.118, 13.957], [-4.386, -1.765, 13.996], [-8.328, -5.47, 13.991], [-5.551, -4.412, 14.885], [-9.341, -8.236, 14.944], [-1.601, -0.852, 14.945], [-4.48, 0.045, 15.804], [-4.564, -7.144, 15.766], [-8.314, -3.574, 15.804], [-6.477, -1.699, 15.766], [-6.446, -8.988, 15.739], [-2.514, -5.453, 15.872], [-11.262, -9.933, 16.78], [-7.378, -6.329, 16.761], [-3.528, -2.7, 16.806], [-2.593, 0.069, 17.69], [-10.329, -7.244, 17.746], [-6.411, -3.545, 17.715], [-8.356, -1.764, 17.747], [-8.358, -9.009, 17.738], [-4.519, -5.385, 17.707], [-5.478, -8.103, 18.676], [-9.302, -4.5, 18.69], [-5.486, -0.868, 18.666], [-0.703, 0.086, 19.635], [-8.357, -7.189, 19.667], [-4.479, -3.608, 19.65], [-2.611, -1.753, 19.637], [-10.263, -9.041, 19.654], [-6.447, -5.357, 19.621], [-7.426, -9.941, 20.562], [-3.557, -6.289, 20.605], [-7.417, -2.679, 20.601], [-6.507, -0.016, 21.546], [-6.382, -7.157, 21.522], [-2.568, -3.553, 21.599], [-4.59, -1.815, 21.551], [-4.498, -8.977, 21.549], [-8.348, -5.349, 21.587], [-9.353, -8.118, 22.455], [-5.478, -4.47, 22.513], [-1.652, -0.884, 22.484]]}, "structure_relaxed_in_r2scan": {"lattice_angstrom": [[-7.693, 0.0, 0.0], [-3.846, -10.879, 0.0], [0.876, -0.078, 38.866]], "species": ["Ir", "Ir", "Ir", "Ir", "Ir", "Ir", "Y", "Y", "Y", "Ir", "Ir", "Ir", "Ir", "Ir", "Ir", "Si", "Y", "Y", "Si", "Si", "Si", "Ir", "Si", "Si", "Si", "Si", "Ir", "Si", "Si", "Si", "Si", "Si", "Si", "Si", "Si", "Si", "Si", "Si", "Si", "Si", "Si", "Si", "Si", "Si", "Si", "Si", "Si", "Si", "Si", "Si", "Si", "Si", "Si", "Si", "Si", "Si", "Si", "Si", "Si", "Si", "Si", "Si", "Si", "Si", "Si", "Si", "Si", "Si", "Si", "Si", "Si", "Si", "Si", "Si", "Si", "Si", "Si", "Si", "Si", "Si", "Si", "Si", "Si", "Si", "Si", "Si", "Si", "Si", "Si", "Si", "Si", "Si", "Si", "Si", "Si", "Si", "Si", "Si", "Si", "Si", "Si", "Si", "Si", "Si", "Si", "Si", "Si", "Si", "Si", "Si", "Si", "Si", "Si", "Si", "Ir", "Si", "Si", "Ir", "Ir", "Si", "Ir", "Si", "Ir", "Si", "Si", "Si", "Si", "Y", "Y", "Y", "Ir", "Ir", "Ir", "Ir", "Ir", "Ir", "Y", "Y", "Y", "Ir", "Ir", "Ir", "Ir", "Ir", "Ir", "Y", "Y", "Y", "Ir", "Ir", "Ir", "Ir", "Ir", "Ir", "Y", "Y", "Y", "Ir", "Ir", "Ir", "Ir", "Ir", "Ir", "Y", "Y", "Y", "Ir", "Ir", "Ir", "Ir", "Ir", "Ir", "Y", "Y", "Y"], "cartesian_positions_angstrom": [[-9.269, -10.739, -15.494], [-3.444, -5.304, -15.439], [-7.323, -8.92, -15.549], [-5.415, -7.105, -15.173], [-1.578, -3.416, -15.232], [-7.353, -1.62, -15.322], [-8.198, -6.129, -14.571], [-4.454, -2.556, -14.479], [-4.366, -9.761, -14.536], [-7.431, -10.772, -13.648], [-9.209, -8.821, -13.669], [-5.267, -5.173, -13.308], [-3.28, -6.882, -13.318], [-1.593, -1.551, -13.223], [-7.313, -3.25, -13.116], [-6.657, -8.466, -13.275], [-2.479, -4.328, -12.414], [-6.291, -0.54, -12.425], [-7.312, -5.271, -11.998], [-8.932, -7.191, -11.962], [-3.314, -8.774, -11.833], [-5.37, -9.969, -11.766], [-3.525, -1.394, -11.78], [-5.327, -3.289, -11.743], [-4.55, -6.477, -11.4], [-0.711, -2.256, -11.179], [-6.681, -7.426, -11.13], [-9.876, -9.628, -9.822], [-0.281, -0.204, -9.829], [-3.979, -0.089, -9.776], [-1.57, -4.008, -9.574], [-6.198, -9.258, -9.682], [-3.656, -5.32, -9.531], [-7.339, -5.471, -9.547], [-5.542, -3.946, -9.488], [-9.601, -8.264, -7.809], [-3.876, -1.321, -7.728], [-3.759, -6.821, -7.712], [-7.811, -1.29, -7.706], [-1.956, -2.723, -7.643], [-7.655, -6.88, -7.685], [-5.706, -8.188, -7.668], [-5.828, -2.595, -7.64], [-9.594, -9.518, -5.797], [-5.741, -9.516, -5.743], [-5.798, -4.077, -5.787], [-1.949, -4.096, -5.748], [-7.721, -5.461, -5.785], [-3.86, -5.457, -5.781], [-3.819, 0.011, -5.782], [0.011, 0.016, -5.762], [-7.693, -6.8, -3.846], [-3.846, -6.8, -3.846], [-3.846, -1.36, -3.846], [-7.693, -1.36, -3.846], [-5.77, -2.72, -3.846], [-1.923, -2.72, -3.846], [-5.77, -8.159, -3.846], [-9.616, -8.159, -3.846], [-5.77, -4.08, -1.923], [-1.923, -4.08, -1.923], [-5.77, -9.519, -1.923], [-9.616, -9.519, -1.923], [-3.846, 0.0, -1.923], [0.0, 0.0, -1.923], [-3.846, -5.44, -1.923], [-7.693, -5.44, -1.923], [-3.846, -1.36, 0.0], [-7.693, -1.36, 0.0], [-3.846, -6.8, 0.0], [-7.693, -6.8, 0.0], [-5.77, -8.159, 0.0], [-9.616, -8.159, 0.0], [-1.923, -2.72, 0.0], [-5.77, -2.72, 0.0], [-5.77, -9.519, 1.923], [-9.616, -9.519, 1.923], [-1.923, -4.08, 1.923], [-5.77, -4.08, 1.923], [-3.846, -5.44, 1.923], [-7.693, -5.44, 1.923], [0.0, 0.0, 1.923], [-3.846, 0.0, 1.923], [-3.846, -6.8, 3.846], [-7.693, -6.8, 3.846], [-7.693, -1.36, 3.846], [-3.846, -1.36, 3.846], [-1.923, -2.72, 3.846], [-5.77, -2.72, 3.846], [-9.616, -8.159, 3.846], [-5.77, -8.159, 3.846], [-1.942, -4.111, 5.804], [-5.744, -4.092, 5.78], [-9.609, -9.452, 5.812], [-5.792, -9.577, 5.703], [0.032, 0.1, 5.622], [-3.873, -0.007, 5.799], [-7.685, -5.437, 5.757], [-3.864, -5.504, 5.864], [-7.631, -1.271, 7.432], [-7.714, -6.942, 7.559], [-5.732, -2.612, 7.614], [-5.836, -8.346, 7.656], [-3.793, -1.322, 7.779], [-1.818, -2.648, 7.656], [-9.727, -8.124, 7.817], [-4.067, -6.8, 7.903], [-11.512, -10.834, 9.331], [-7.105, -5.834, 9.484], [-6.208, -3.588, 9.68], [-9.64, -9.507, 9.798], [-5.759, -9.485, 9.774], [-3.913, -0.162, 9.887], [-8.728, -3.059, 9.844], [-4.766, -5.825, 10.035], [-2.646, -6.875, 10.37], [-3.041, -4.292, 10.47], [-1.624, -0.86, 10.865], [-8.697, -5.335, 11.09], [-5.043, -7.863, 11.418], [-4.945, -3.557, 11.724], [-5.27, -1.182, 11.8], [-10.312, -8.621, 11.93], [-4.12, -10.465, 12.178], [-6.449, -5.41, 12.082], [-2.929, -2.253, 12.19], [-8.376, -7.202, 12.41], [-7.678, -2.731, 12.66], [-7.308, -9.916, 12.695], [-3.438, -5.993, 13.096], [-6.221, -7.271, 13.523], [-6.307, -0.078, 13.678], [-2.451, -3.454, 14.134], [-4.42, -9.062, 14.058], [-4.375, -1.718, 14.012], [-8.313, -5.38, 13.993], [-5.567, -4.335, 14.885], [-9.324, -8.162, 14.934], [-1.555, -0.778, 14.95], [-4.426, 0.08, 15.838], [-4.564, -7.055, 15.8], [-8.283, -3.531, 15.919], [-6.431, -1.626, 15.848], [-6.437, -8.901, 15.795], [-2.505, -5.382, 15.879], [-11.23, -9.854, 16.804], [-7.37, -6.264, 16.79], [-3.51, -2.632, 16.839], [-2.572, 0.128, 17.704], [-10.293, -7.157, 17.766], [-6.365, -3.482, 17.766], [-8.324, -1.68, 17.774], [-8.338, -8.95, 17.771], [-4.498, -5.334, 17.739], [-5.464, -8.033, 18.702], [-9.288, -4.43, 18.725], [-5.459, -0.793, 18.695], [-0.685, 0.151, 19.659], [-8.342, -7.119, 19.683], [-4.458, -3.531, 19.678], [-2.591, -1.686, 19.664], [-10.247, -8.97, 19.656], [-6.416, -5.303, 19.647], [-7.395, -9.876, 20.595], [-3.535, -6.214, 20.634], [-7.387, -2.613, 20.617], [-6.464, 0.061, 21.521], [-6.366, -7.101, 21.539], [-2.535, -3.473, 21.611], [-4.586, -1.769, 21.574], [-4.463, -8.892, 21.534], [-8.314, -5.274, 21.599], [-9.308, -8.028, 22.478], [-5.461, -4.405, 22.56], [-1.622, -0.814, 22.526]]}}], "notes_on_the_results": {"notes": ["in all of its cells the two crystals have mixed, so the interface isn't abrupt: the barrier there is that of the mixed layer found, and not of the contact's own crystal and face, and the interface energy includes the heat of that reaction, as far as this thin cell and short search let it go", "the search could add or remove atoms at the chemical potentials given, as if from a reservoir, and the interface energy includes what that gained; had the two crystals been their only source, with pure elements left over, the same cells would give 0.14 J/m², or less if those elements reacted in turn"]}, "run_times": ["structure search with the learned potential PET-MAD, 3 runs (82 to 175 atoms): 438 to 890 s each on 16 vCPUs (AMD EPYC).", "r²SCAN relaxation in our DFT code, 2 runs (82 to 175 atoms): 150 to 392 s each on 16 vCPUs (AMD EPYC, Intel Xeon).", "r²SCAN single point in our DFT code (82 atoms): 444 s on 16 vCPUs (Intel Xeon).", "r²SCAN single point in our DFT code (175 atoms): 787 s on 16 vCPUs (AMD EPYC)."]}